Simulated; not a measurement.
{"formula": "CuGeON", "space_group": "Pmc2_1", "property": "second-order optical susceptibility", "method": {"name": "r²SCAN perturbation theory to third order, for the electrons at low frequency with the ions held", "program": "The DFT code, with our own scripts for the figures over directions", "known_error": "In our tests on CdTe, ZnGeP₂, GaAs and ZnO, whose gaps in r²SCAN are under 1.5 eV, the largest entries were 1.2, 1.2, 1.35 and 3.2 times those measured with infrared light (ZnO's by Zu et al., arXiv:2304.14532), and a smaller entry was far rougher."}, "notes": ["The response has local fields but no excitons, and keeps r²SCAN's own gap, which is about 1.2 eV on its k-mesh, though a mesh can miss the band edges.", "d is half of χ⁽²⁾, in Voigt's notation with x, y and z along a, b and c. Symmetry, and Kleinman's at low frequency, gives the entries that aren't listed, and all change sign in the inverted crystal.", "A powder's d is Kurtz and Perry's root mean square over orientations, which ignores phase matching. The largest d is a size, without its sign.", "Miller's ratio is the powder's d over the cube of the mean linear susceptibility.", "Copper's filled 3d levels lie too high in r²SCAN, which often makes the gap far too narrow, so the electrons' response may be several times too large.", "The remaining notes are on the crystal's structure and ground state.", "r²SCAN puts Cu's and Ag's filled d levels too high, so such a compound's gap is typically 0.6 to 1.1 eV too narrow, and can close."], "values": {"powder_d_pm_per_V": 3.96, "largest_d_with_pump_and_harmonic_polarised_alike_pm_per_V": 8.19, "light_polarised_for_that_d": "along c", "d_pm_per_V": {"d33": 8.19, "d32": -3.83, "d31": -2.48}, "refractive_indices_for_light_polarised": {"along a": 2.406, "along b": 2.115, "along c": 2.268}, "miller_ratio_pm_per_V": 0.056}, "structure": {"cell": {"a": 3.066, "b": 6.745, "c": 5.1}, "sites": [["Cu", "2a", 0, 0.0112, 0], ["Ge", "2b", 0.5, 0.3512, 0.3187], ["O", "2b", 0.5, 0.4207, 0.6531], ["N", "2a", 0, 0.2054, 0.2626]], "relaxed_in": "r²SCAN", "starting_structure": "a calculated one from the Open Quantum Materials Database"}, "ground_state": {"method": "r²SCAN", "program": "dft", "energy_above_hull_meV_per_atom": 102, "magnetic_order": "none"}, "run_times": {"this_property": ["r²SCAN DFPT Raman tensors and χ⁽²⁾ with their ground state (8 atoms, 160 k-points, 385-point k-mesh for the density and further k-points of its own for the field's response): 2.1 min on 16 vCPUs (AMD EPYC)."]}}